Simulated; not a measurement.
{"film": "amorphous In–Ga oxide (In:Ga = 1:5)", "defect": "one H in an oxygen vacancy", "method": "Plane-wave PAW DFT in VASP 6.6.1, with the potentials In_d, Ga_d_GW, Zn, O and H, at 450 eV, in a periodic amorphous cell of about 72 metal atoms, made self-consistent at the one k-point (¼, ¼, ¼). Each run begins with a rough one in PBEsol, which in a charged cell gives a BRMIX warning, as it starts from neutral atoms. Every run is a single point at a structure that r²SCAN relaxed in our DFT code, in a cell that a learned potential had quenched. A defect's structure is a minimum from a search about one site. It needn't be the lowest there, nor its charge the stable one. The cell has one defect for about 100 O, and a uniform background cancels any charge. Its O are matched to the perfect film's by the least movement, which also names any vacant site, and a distance from the defect is from the nearest of that site and its H. r²SCAN and LAK are meta-GGAs, and HSE06 is a screened hybrid. A hyperfine coupling, as ESR or ENDOR sees it, is between the cell's one unpaired electron and a nucleus, with the atoms at rest, scalar relativity and no spin–orbit coupling. It has an isotropic (Fermi contact) part and a dipolar one, and its principal values include both. The core's polarisation is included for O, and left out for the metals. The nuclear g-factors are 5.586 for ¹H, −0.758 for ¹⁷O, 1.231 for ¹¹⁵In, 1.344 for ⁶⁹Ga and 0.350 for ⁶⁷Zn, from PySCF's table. An atom's spin is that within its own sphere, so the atoms' spins add up to less than one, and H's small sphere holds only about 37% of a neutral H atom's. The spread is the share of the atoms over which the spin lies, by the participation ratio of their spins' sizes. The pattern's standard deviation is that in field of all the ESR lines together, resolved splittings included, from the couplings of all the cell's In, Ga and H, taken as those isotopes, over all directions, at a g of 2 and in a much greater field. It isn't one line's width, and where one nucleus gives most of it, ESR may see separate lines. In, Ga and Zn count as bonded to O within 2.65, 2.35 and 2.5 Å, and to H within 2.45, 2.2 and 2.25, and H to O within 1.3.", "film's_making": "The film is modelled by 8 cubic, periodic and stoichiometric cells of 180 atoms, with no surface and no hydrogen of their own. A learned potential cooled each from a melt, at 10 K/ps from 1,900 to 700 K, at no pressure. r²SCAN relaxed the cells to zero pressure, though a cube keeps a shear stress of about 1 GPa, and aged them: it put a vacancy (neutral, and +2) or a proton at each O, or a hydride beside each metal atom, relaxed, undid that and relaxed again, and kept any form that was over 0.04 eV lower with no O–O or metal–metal bond. A wider search can still find lower ones. A sputtered or ALD film isn't made so, and its structure may differ.", "known_errors": "Such a form is almost never the stable one, and many sites have none. Of about 2,100, 99% lay over the mean of the two neighbouring charges in HSE06, and a neutral H atom by 1.7 to 3.2 eV. In eight small radicals in r²SCAN, each element's largest principal values were on average within 3% of those of PySCF with all electrons. In another, whose spin lies in a p orbital of O, r²SCAN's isotropic part there was 50% too large, and HSE06's 4%. At a Zn with spin in its d shell, the core's term that is left out can exceed the isotropic coupling. In six defects' cells in r²SCAN, four k-points moved the largest isotropic coupling by at most 3%, though in three the gap closed, so a larger cell, which wasn't tried, might not hold the electron so. LAK's and HSE06's values are at r²SCAN's structure, and would differ at their own. No second code has repeated a film.", "lab_check": "Against the largest principal values at ten nuclei, of interstitial Zn in ZnSe, H in CaF₂, muonium in MgO and the radicals ZnH, GaO and InO, HSE06's median miss was 5%, with eight within 30%, which passes our bars of 15% and three quarters. r²SCAN's was 5%, and LAK's 6%. But the only Ga and In among them, in GaO and InO, were 46 and 68% too small in HSE06, 30 and 44% in r²SCAN, and 10 and 12% in LAK. We found no measured coupling of a vacancy, or in a film.", "series": "Hyperfine couplings: single H atoms in oxygen vacancies in amorphous In–Ga oxide (In:Ga = 1:5)", "cell": {"name": "cell 8, site 131", "atoms_with_no_defect": "In12 Ga60 O108", "side_Å": 12.98, "film's_density_g/cm³": 5.5}, "charge": "0", "hydrogen_is": "H on metal", "metals_about_the_vacant_site_in_the_perfect_film": "Ga3", "atoms_within_4_Å_of_the_defect_or_described_below,_by_their_numbers_in_this_cell,_xyz_in_Å": "the vacant site: 0.18 0.24 0.31; H 179: 0.00 0.00 0.00; Ga 42: 0.74 -0.88 1.31; Ga 55: -0.11 0.39 -1.55; O 170: 0.91 0.86 2.10; Ga 48: 1.51 2.09 0.81; O 145: 1.53 1.64 -1.03; O 98: -2.11 -0.33 1.06; O 117: 0.85 -2.30 -0.13; O 100: -1.53 -0.98 -1.83; O 85: -1.25 1.91 -1.80; O 96: -0.03 3.17 0.63; O 73: 2.58 -1.16 1.35; O 142: 1.02 -0.16 -2.93; Ga 68: -2.90 -1.00 -0.55; O 110: -0.07 -1.74 2.73; Ga 37: -2.69 0.82 2.39; Ga 12: 2.72 -2.35 -0.19; Ga 40: -0.81 3.55 -1.00; In 10: -2.02 -2.27 2.13; Ga 50: -0.30 -3.72 -0.31; O 165: 3.52 -1.06 -1.33; In 1: 0.11 1.59 4.06; Ga 65: 2.70 2.89 3.47; In 6: -0.27 5.19 4.98", "electrons": "one more than O²⁻, OH⁻, H⁻ and H₂ need", "spin's_spread": {"r²SCAN": 0.023, "LAK": 0.023, "HSE06": 0.021}, "atom_with_the_most_spin_in_its_sphere": {"r²SCAN": "Ga 48", "LAK": "Ga 48", "HSE06": "Ga 48"}, "nuclei,_which_are_any_H_and_the_atoms_with_the_most_spin_or_contact_density": [{"nucleus": "¹H of atom 179", "neighbours_(and_how_many_O_each_metal_has)": "Ga at 1.61 Å (4 O), Ga at 1.75 Å (4 O); nearest O at 2.38 and 2.44 Å", "spin_in_s,_p_and_d": {"r²SCAN": "0.003 0.000 0.000", "LAK": "0.003 0.000 0.000", "HSE06": "0.002 0.000 0.000"}, "isotropic_coupling_MHz": {"r²SCAN": 12.4, "LAK": 10.9, "HSE06": 9.7}, "principal_values_MHz": {"r²SCAN": [10.9, 11.6, 14.8], "LAK": [9.4, 10.1, 13.3], "HSE06": [8.2, 8.9, 12.2]}}, {"nucleus": "⁶⁹Ga of atom 48", "neighbours": "O at 1.89, 1.89 and 1.89 Å; nearest metal Ga at 3.03 Å", "from_the_defect_Å": 2.33, "in_the_perfect_film": "O at 1.79, 1.82, 1.85 and 1.87 Å; nearest metal Ga at 2.93 Å", "moved_from_there_Å": 0.49, "spin_in_s,_p_and_d": {"r²SCAN": "0.161 0.127 0.003", "LAK": "0.165 0.125 0.001", "HSE06": "0.168 0.128 0.006"}, "isotropic_coupling_MHz": {"r²SCAN": 3172, "LAK": 3297, "HSE06": 3264}, "principal_values_MHz": {"r²SCAN": [3092, 3094, 3329], "LAK": [3213, 3214, 3463], "HSE06": [3182, 3182, 3427]}}, {"nucleus": "¹⁷O of atom 170", "neighbours_(and_how_many_O_each_metal_has)": "Ga at 1.89 Å (3 O), Ga at 1.92 Å (4 O), In at 2.24 Å (6 O)", "from_the_defect_Å": 2.03, "in_the_perfect_film": "Ga at 1.79 Å (4 O), Ga at 1.88 Å (4 O), In at 2.34 Å (6 O)", "moved_from_there_Å": 1.15, "spin_in_s,_p_and_d": {"r²SCAN": "0.007 0.067 0.000", "LAK": "0.007 0.068 0.000", "HSE06": "0.007 0.066 0.000"}, "isotropic_coupling_MHz": {"r²SCAN": -59.3, "LAK": -61.4, "HSE06": -60.4}, "principal_values_MHz": {"r²SCAN": [-45.6, -45.8, -86.5], "LAK": [-48.4, -48.5, -87.2], "HSE06": [-46.6, -46.9, -87.8]}}, {"nucleus": "¹⁷O of atom 145", "neighbours_(and_how_many_O_each_metal_has)": "Ga at 1.84 Å (4 O), Ga at 1.89 Å (3 O), Ga at 2.13 Å (4 O)", "from_the_defect_Å": 2.36, "in_the_perfect_film": "Ga at 1.81 Å (4 O), Ga at 1.82 Å (4 O)", "moved_from_there_Å": 0.33, "spin_in_s,_p_and_d": {"r²SCAN": "0.005 0.057 0.000", "LAK": "0.005 0.061 0.000", "HSE06": "0.005 0.055 0.000"}, "isotropic_coupling_MHz": {"r²SCAN": -44.9, "LAK": -47.7, "HSE06": -44.1}, "principal_values_MHz": {"r²SCAN": [-32.9, -33.4, -68.5], "LAK": [-36.0, -36.2, -71.0], "HSE06": [-32.1, -33.0, -67.3]}}, {"nucleus": "⁶⁹Ga of atom 65", "neighbours": "O at 1.84, 1.87, 1.90 and 1.98 Å; nearest metal In at 2.96 Å", "from_the_defect_Å": 4.84, "in_the_perfect_film": "O at 1.84, 1.85, 1.88 and 1.88 Å; nearest metal In at 2.97 Å", "moved_from_there_Å": 0.36, "spin_in_s,_p_and_d": {"r²SCAN": "0.005 0.005 0.005", "LAK": "0.003 0.003 0.005", "HSE06": "0.005 0.006 0.005"}, "isotropic_coupling_MHz": {"r²SCAN": 89, "LAK": 62, "HSE06": 85}, "principal_values_MHz": {"r²SCAN": [82, 83, 103], "LAK": [54, 55, 75], "HSE06": [78, 78, 100]}}, {"nucleus": "¹¹⁵In of atom 6", "neighbours": "O at 2.08, 2.09, 2.10, 2.31, 2.44 and 2.61 Å; nearest metal Ga at 3.11 Å", "from_the_defect_Å": 6.82, "in_the_perfect_film": "O at 2.07, 2.10, 2.12, 2.17 and 2.26 Å; nearest metal Ga at 3.10 Å", "moved_from_there_Å": 0.24, "spin_in_s,_p_and_d": {"r²SCAN": "0.002 0.001 0.001", "LAK": "0.002 0.001 0.000", "HSE06": "0.002 0.001 0.000"}, "isotropic_coupling_MHz": {"r²SCAN": 74.2, "LAK": 53.0, "HSE06": 55.3}, "principal_values_MHz": {"r²SCAN": [72.3, 72.7, 77.5], "LAK": [51.3, 51.6, 56.2], "HSE06": [53.6, 53.8, 58.5]}}, {"nucleus": "¹¹⁵In of atom 1", "neighbours": "O at 2.08, 2.10, 2.11, 2.23, 2.24 and 2.33 Å; nearest metal Ga at 2.96 Å", "from_the_defect_Å": 3.99, "in_the_perfect_film": "O at 2.08, 2.09, 2.16, 2.18, 2.19 and 2.34 Å; nearest metal Ga at 2.97 Å", "moved_from_there_Å": 0.33, "spin_in_s,_p_and_d": {"r²SCAN": "0.001 -0.001 0.000", "LAK": "0.001 -0.001 0.000", "HSE06": "0.001 0.000 0.000"}, "isotropic_coupling_MHz": {"r²SCAN": 32.6, "LAK": 21.8, "HSE06": 26.9}, "principal_values_MHz": {"r²SCAN": [32.1, 32.4, 33.1], "LAK": [21.3, 21.6, 22.4], "HSE06": [26.4, 26.7, 27.5]}}], "ESR_pattern's_standard_deviation_mT": {"whole": {"r²SCAN": 127.2, "LAK": 131.9, "HSE06": 130.7}, "without_the_nucleus_that_adds_most": {"r²SCAN": 10.1, "LAK": 7.1, "HSE06": 7.7}}, "run_times": ["r²SCAN single point with spin, and hyperfine couplings, in VASP (180 atoms): 1,224 s on 16 vCPUs (AMD EPYC).", "LAK single point with spin, and hyperfine couplings, in VASP (180 atoms): 1,777 s on 16 vCPUs (Intel Xeon).", "HSE06 single point with spin, and hyperfine couplings, in VASP (180 atoms): 3,901 s on 32 vCPUs (Intel Xeon)."]}